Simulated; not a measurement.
{"formula": "Rb4Th2(P2Se6)3", "space_group": "P-1", "property": "point defect", "of": {"defect": "S on Se's site", "site": ["Se", "2i", 0.3692, 0.7668, 0.4687]}, "method": {"name": "r²SCAN+rVV10 supercell at one k-point, searched from several starting structures in PBEsol, corrected for its size, and set against HSE06's band edges", "program": "VASP 6.6.1, with our DFT code for the band edges and the permittivity, and pydefect 0.10.1 for the correction"}, "notes": ["An electron that might trap itself beside it wasn't sought. Only the nearest neighbours are listed, so longer bonds may be left out.", "The remaining notes are on the crystal's structure and ground state.", "A measured crystal that otherwise matches it is reported with a distortion to a lower symmetry, which the calculated one lacks.", "The gap in r²SCAN+rVV10 is typically 20 to 30% too narrow, by our tests."], "caution": "Some of these results are doubtful; see the notes after them.", "structure": {"cell": {"a": 10.3, "b": 10.546, "c": 16.693, "alpha": 90.4, "beta": 107.74, "gamma": 91.85}, "sites": [["Rb", "2i", 0.0239, 0.2521, 0.0321], ["Rb", "2i", 0.2585, 0.3186, 0.3705], ["Rb", "2i", 0.296, 0.8296, 0.6522], ["Rb", "2i", 0.4541, 0.7394, 0.9597], ["Th", "2i", 0.1948, 0.7755, 0.2784], ["Th", "2i", 0.2266, 0.2813, 0.6705], ["P", "2i", 0.0444, 0.9579, 0.7739], ["P", "2i", 0.0704, 0.5764, 0.4906], ["P", "2i", 0.2154, 0.085, 0.8512], ["P", "2i", 0.2739, 0.5695, 0.1218], ["P", "2i", 0.4599, 0.4948, 0.2152], ["P", "2i", 0.4911, 0.9285, 0.4466], ["Se", "2i", 0.0053, 0.9419, 0.351], ["Se", "2i", 0.0126, 0.2454, 0.4858], ["Se", "2i", 0.0313, 0.5647, 0.3518], ["Se", "2i", 0.0996, 0.7644, 0.7789], ["Se", "2i", 0.1105, 0.2711, 0.8271], ["Se", "2i", 0.1139, 0.0019, 0.1673], ["Se", "2i", 0.1237, 0.5171, 0.1871], ["Se", "2i", 0.2448, 0.4886, 0.0001], ["Se", "2i", 0.2734, 0.0296, 0.9793], ["Se", "2i", 0.2725, 0.5155, 0.5657], ["Se", "2i", 0.2945, 0.1129, 0.5379], ["Se", "2i", 0.2959, 0.7768, 0.1279], ["Se", "2i", 0.3574, 0.4507, 0.8195], ["Se", "2i", 0.3692, 0.7668, 0.4687], ["Se", "2i", 0.3741, 0.0831, 0.7886], ["Se", "2i", 0.3789, 0.0112, 0.3269], ["Se", "2i", 0.4181, 0.2947, 0.2186], ["Se", "2i", 0.468, 0.6175, 0.3277]], "relaxed_in": "r²SCAN+rVV10", "starting_structure": "a measured one from the Crystallography Open Database"}, "values": {"stable_charges": null, "transition_levels": null, "formation_energy_with_fermi_level_at_valence_band_top_eV": null, "formation_energy_with_fermi_level_in_mid_gap_eV": null}, "ground_state": {"method": "r²SCAN+rVV10", "program": "our DFT code", "energy_above_hull_meV_per_atom": 0, "magnetic_order": "none"}, "notes_on_the_results": {"notes": ["Charges from +2 to −2 were calculated, in a supercell of 60 atoms whose images lie 10.3 Å apart. There, at one mean-value k-point, away from Γ, VASP relaxed 17 defect structures with PBEsol, and then, with r²SCAN+rVV10, the best at each charge that the defect held. A relaxation stops, often at its first step in the second functional, once it is predicted to gain under 4 meV more in the first or 8 meV in the second, and that gain is counted. One that runs out of steps may have up to 50 meV left. The size correction (after Kumagai and Oba) uses a static permittivity of 9.2 to 11.9 by axis. Of three sites it is on the one that is lowest at a charge of 0, by 0.00 and 0.03 eV in PBEsol. Its other charges were started only there, and on another site its levels may differ. Of the 36 sites that Se has, only three were calculated.", "The band edges are HSE06's, by our DFT code, 2.3 eV apart. Aligned by the mean electrostatic potential, HSE06's valence-band top lies 0.29 eV below r²SCAN+rVV10's, and its conduction-band bottom 0.26 eV above r²SCAN+rVV10's, whose gap is 1.78 eV with the supercell's settings. These values leave out spin–orbit coupling, which hardly changes the ground state's gap. Unless it is said below, a deep level stays put while those edges move, so its depth changes by that edge's shift.", "The defect's levels aren't settled, since the search for a trapped hole found only one that has at most a quarter of its orbital on any one atom, and whose depth this method can't give.", "What follows is what came out all the same, and none of it is settled. As the Fermi level rises through the gap, the defect's charge goes from 0 to −2. (0/−2) lies 1.92 eV above the valence-band top and 0.41 eV below the conduction-band bottom. It takes more than one electron at once (negative U), and there the charge −1 lies 0.40 eV higher.", "At a charge of 0, it has 1 P at 2.02 Å, where Se had 1 P at 2.18 Å. At a charge of −2, it has 1 P at 2.04 Å, where Se had 1 P at 2.18 Å.", "Formation energy, not settled: −0.03 eV with the Fermi level in mid-gap (−0.03 eV at the valence-band top and −0.86 eV at the conduction-band bottom), under the conditions of growth that favour the defect most, with chemical potentials, counted from the elements at 0 K, of −0.43 eV for S and −0.17 eV for Se, in equilibrium with elemental P, solid Rb₂P₂S₆ from the Materials Project, solid ThP₂S₆ from the Materials Project and solid Rb₅ThP₃S₁₂ from the Materials Project. Where the energy is below zero, the defect would form until it had moved the Fermi level.", "At a charge of −2 the defect can capture a hole from the valence-band top, which frees 1.52 eV. Its luminescence isn't settled, since its levels aren't, so these numbers are only for information. The atoms then move, by 8.0 amu^½ Å in mass-weighted distance, and give 0.45 eV to phonons, so the emission peaks at 1.07 eV. Of that relaxation, 0.06 eV is the correction for the cell's size, mostly for the ions' polarisation beyond it. The motion and its forces are only those within the cell. By the forces that set off that motion, the phonons' mean energy is 22 meV, and so the Huang–Rhys factor is 20. That makes the band 0.24 eV wide at half its height in the cold, and 0.37 eV at 300 K. The two states' parabolas cross 0.64 eV up, which is the classical barrier to capture without light. Any error in HSE06's gap passes into these energies. This capture is at the level (−1/−2), 1.52 eV above the valence-band top and 0.82 eV below the conduction-band bottom. That isn't among the levels above, since the state at a charge of −1 misses being stable by 0.40 eV where it comes nearest. In that state, with one unpaired electron and 62% of the atoms' spin on two Th, three P and two Se, it has 1 P at 2.04 Å, where Se had 1 P at 2.18 Å.", "Much of the conduction-band bottom lies on Th, whose 5f levels r²SCAN+rVV10 misplaces, so the defect's levels are less sure than usual.", "These further numbers aren't settled. At a charge of +1 the search for a trapped hole found one that is bound by 0.21 eV, but only 21% of it lies on its leading atom. The distortion that traps the hole costs 0.27 eV, so that its light would peak at 1.85 eV.", "The remaining notes are on the crystal's structure and ground state.", "The crystal's relaxation began in space group P1 with 60 atoms in the primitive cell, and ended within 0.03 Å of the higher symmetry of space group P-1."], "on_the_method": {"known_error": "This sort of defect wasn't checked systematically, but donors' levels deeper than 0.1 eV were 0.4 eV from measured ones on average, and anion vacancies' 0.6 eV; formation energies were 0.5 eV off for Schottky and Frenkel pairs, nearly all in halides, and a like calculation of neutral oxygen vacancies was 0.8 eV off."}}, "run_times": {"this_property": ["Our DFT code, r²SCAN single point (60 atoms, 9 k-points): 5 s on one H100 GPU.", "Our DFT code, r²SCAN single point (60 atoms, 24 k-points): 73 s on 16 vCPUs (Intel Xeon).", "Our DFT code, r²SCAN single point with band energies, 4 runs (60 atoms): from 32 s (12 k-points, bands at 4 k-points) to 3.4 min (9 k-points, bands at 15 k-points) on 16 vCPUs (AMD EPYC), summing to 7.5 min.", "Our DFT code, HSE06 single point with band energies (60 atoms, 4 k-points, bands at 3 k-points): 37 min on 32 vCPUs (AMD EPYC).", "Our DFT code, r²SCAN DFPT Γ-point phonons, permittivity and Born charges with their ground state (60 atoms, 12 k-points, further k-points of its own for the field's response): 35 s on one H100 GPU.", "pydefect, finite-size charge corrections, 27 runs: 2 to 4 s each on 4 vCPUs (AMD EPYC), summing to 71 s.", "Its runs, timed or not, include those on the perfect crystal, and any on an element, but not those behind its hull of competing phases."]}}